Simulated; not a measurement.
{"step": "AlH(CH3)* → Al(CH3)* + H*", "face": "η₂-CuAl(001)", "about": "Part of a network of reactions for the thermal atomic layer deposition of CuAl on itself. The slab was cut from the crystal at rev-vdW-DF2's lattice (a = 12.064, b = 4.085, c = 6.914 Å), and is 11.3 Å thick, with its lowest 70% of atoms held and Al and Cu outermost. That cell is monoclinic, with β = 124.9°. In rev-vdW-DF2 it had the lowest surface energy of 43 endings of 6 low-index faces that aren't polar, each in its smallest cell, at chemical potentials midway between those of the film's equilibria with its two neighbouring solids. In rev-vdW-DF2's tests of this slab with Cl, CO and an adatom, a finer k-mesh than the energies' moved an energy of adsorption by up to 0.02 eV (1.6%), a wider cell (where the site was the same) by 0.01 eV (1.1%), and more held layers by 0.05 eV (3.6%), where the percentages are of those energies' mean size. The film is taken to be this form of the crystal, though it may grow in another, or be amorphous.", "method": "Plane-wave PAW DFT in our DFT code. rev-vdW-DF2 made the structures and vibrations, from starts that learned potentials proposed, and r²SCAN+rVV10, optB88-vdW and RPBE are single points on those structures. optB88-vdW is close kin to rev-vdW-DF2, so their agreement shows little, and RPBE has no dispersion, so it binds large fragments too weakly. A star marks what is adsorbed. Each fragment is alone in its cell on a clean face, where a film that grows is crowded and rough. Energies are electronic, with no zero-point energy unless they say so. The slab is Al60Cu55, with its lowest 80 atoms held, in a cell of 1.23 nm² by 30 Å, with a dipole correction. Its k-mesh is 2×2 shifted for structures and 3×3 shifted for energies, which are extrapolated from a Gaussian smearing of 0.2 eV. Each energy had a search for lower electronic states. rev-vdW-DF2's also tested for a magnet, and the other methods have spin only where it found one. Wavenumbers are with the slab held still, so by the reduced mass the stretch of a bond to one of its atoms is too low, by up to about half where that atom is much the lighter. Reactants and products are each at their lowest found, and apart, from runs that aren't among those timed here. Atoms count as bonded within 1.22 times the sum of their covalent radii plus 0.1 Å, and hollows of different stacking aren't told apart.", "search": "The learned potential PET-MAD began 18 scans and 40 guesses with the bonds half made, and refined the lowest, which it also tried at 24 other places. Another learned potential climbed from 32 copies of the lowest tops. DFT tried 4 of the lowest paths, and a lower one may exist. Moves between sites and conformers are taken to be faster than the step. One calculator jumped between all these structures, which is the likely cause of any warning on its trajectory's energy.", "known_errors": ["Against 15 barriers of small molecules on Ru, Rh, Ir and NiAl, derived from measurements (three are those of functionals that match molecular beams, one of them RPBE), the mean absolute error was 0.41 eV (46% of the mean size) in rev-vdW-DF2, 0.50 (55%) in r²SCAN+rVV10, 0.35 (39%) in optB88-vdW and 0.16 (18%) in RPBE. On average rev-vdW-DF2 put the 7 from the gas 0.56 eV (77%) too low, the 5 splittings on the surface 0.29 eV (31%) too low and the 3 recombinations 0.28 eV (22%) too high. In rev-vdW-DF2, 29 differences between them of over 0.2 eV (0.87 on average) were 58% off, and 86% had the right sign. So rev-vdW-DF2 missed our pass mark (0.2 eV and 25%, with differences under 50% off and 85% right in sign). RPBE met it. Trends between faces are barely tested. No measured case had a halogen, a precursor or a large ligand, or was on Mo or a silicide.", "In all 26 whole reactions that were checked against tabulated enthalpies (of metal halides, carbonyls and RuO₄), all four methods put the way from the gaseous precursor to the film too far uphill, by a mean 1.6 to 1.9 eV a molecule (47% to 57% of the mean size). Their spread doesn't show this error, and how it's shared among the steps is unknown.", "A random 162 steps were searched again on PET-MAD alone, about three times as hard and from another seed. In rev-vdW-DF2 its top was over 0.1 eV lower (about 14% of a typical barrier) in 24, and that much higher in 11. Only 10 of the lower ones were converged saddles that lead to the products, and those were at most 0.5 eV lower.", "As a test of the program alone, VASP made r²SCAN+rVV10 single points on the same structures for 1099 steps of smaller fragments without spin. Its barriers differed from our DFT code's by a mean 0.004 eV (0.6% of their mean size), and by at most 0.03."], "outcome": "The top is a saddle that was converged on DFT's forces, with a negative curvature along its mode. DFT relaxations from its two sides gave the structures before and after it. Those could stop at 0.05 eV/Å, so either may be a shelf and no true minimum.", "top_above_the_reactants_eV": {"rev-vdW-DF2": 0.82, "r²SCAN+rVV10": 0.92, "optB88-vdW": 0.86, "RPBE": 0.81, "range": "0.11 eV, 13% of their mean size (0.10 eV without RPBE)"}, "reaction_energy_eV": {"rev-vdW-DF2": 0.35, "r²SCAN+rVV10": 0.52, "optB88-vdW": 0.3, "RPBE": 0.29, "range": "0.23 eV, 63% of their mean size (0.22 eV without RPBE)", "signs": "agree"}, "rates": {"about": "By transition-state theory, at kT/h over the highest in free energy of the top and the two sides, with no tunnelling, diffusion or count of equivalent paths. Where two fragments meet, a constant is per site, and is to be multiplied by both coverages. The adsorbate's atoms vibrate harmonically on a rigid slab, with imaginary modes and those under 50 cm⁻¹ raised to that, which understates the entropy of what is loosely bound.", "°C": [200, 300, 400], "forward": {"rev-vdW-DF2_zero_point_change_to_the_top_eV": -0.07, "rev-vdW-DF2_prefactor_over_the_top_at_300_°C_per_s": "1.7e+13", "log10_rate_constant_per_s": {"rev-vdW-DF2": [5.1, 6.6, 7.7], "r²SCAN+rVV10": [4.0, 5.7, 6.9], "optB88-vdW": [4.7, 6.3, 7.4], "RPBE": [5.3, 6.7, 7.8], "range": [1.3, 1.0, 0.9], "range_without_RPBE": [1.1, 0.9, 0.8]}}, "backward": {"rev-vdW-DF2_zero_point_change_to_the_top_eV": -0.04, "rev-vdW-DF2_prefactor_over_the_top_at_300_°C_per_s": "9.1e+12", "log10_rate_constant_per_s": {"rev-vdW-DF2": [8.3, 9.2, 9.8], "r²SCAN+rVV10": [9.1, 9.8, 10.3], "optB88-vdW": [7.3, 8.4, 9.1], "RPBE": [7.8, 8.7, 9.4], "range": [1.8, 1.4, 1.2], "range_without_RPBE": [1.8, 1.4, 1.2]}}}, "in_rev-vdW-DF2": {"apart": {"AlH(CH3)*": "Al to 3 Al and 1 Cu; H to 1 Al", "Al(CH3)*": "Al to 3 Al and 1 Cu", "H*": "H to 1 Al"}, "along_the_path": {"before": {"eV_against_the_top_on_the_structures_mesh": -0.25, "parting_Al1–H6_Å": 1.8, "bonded": "Al to 2 Al and 2 Cu; H to 1 Cu"}, "top": {"eV_against_the_top_on_the_structures_mesh": 0.0, "parting_Al1–H6_Å": 2.55, "bonded": "Al to 3 Al and 2 Cu; H to 1 Cu"}, "after": {"eV_against_the_top_on_the_structures_mesh": -0.09, "parting_Al1–H6_Å": 3.22, "bonded": "Al to 3 Al and 2 Cu; H to 1 Al and 1 Cu"}}, "at_the_top": {"bonds_to_the_slab_Å": {"Al1–Cu(s)": [2.61, 2.99], "Al1–Al(s)": [2.66, 2.69, 2.77], "H6–Cu(s)": [1.55]}, "own_bonds_Å": {"Al1–C2": 1.98, "C2–H3": 1.1, "C2–H4": 1.1, "C2–H5": 1.1}, "bader_charge_e": 0.25, "bader_charges_e": {"Al1": 1.23, "C2": -0.69, "H3": 0.01, "H4": 0.0, "H5": 0.0, "H6": -0.3}, "work_function_eV": {"clean": 4.09, "with_it": 4.34}, "d_band_centre_of_the_bonded_atoms_when_clean_eV": -3.59, "largest_move_of_a_slab_atom_Å": 0.49, "wavenumbers_cm-1": "400i 43i 66 85 156 167 178 359 595 632 634 1147 1395 1400 1637 2937 3018 3026", "structure_Å": "Al1 0.00 0.00 1.71; C2 -0.03 -0.20 3.68; H3 -0.58 -1.11 3.97; H4 -0.52 0.67 4.14; H5 0.99 -0.27 4.08; H6 -1.71 -1.88 1.45; Cu(s) 0.05 0.08 -1.28; Al(s) 1.19 1.99 0.21; Cu(s) -1.01 -1.76 0.07; Al(s) -2.06 0.66 0.16; Al(s) 1.54 -1.55 0.14"}}, "run_times": ["a search for a fragment's poses with the learned potential PET-MAD (121 atoms): 266 s on 16 vCPUs (Intel Xeon).", "a search for a step's saddles with the learned potential PET-MAD (121 atoms): 1,439 s on 16 vCPUs (Intel Xeon).", "rev-vdW-DF2 search for a saddle and its ends in our DFT code, with the learned potential PET-MAD choosing the steps, 2 runs (121 atoms): 1,103 to 1,227 s each on 16 vCPUs (AMD EPYC).", "rev-vdW-DF2 relaxation of a slab in our DFT code (115 atoms): 109 s on 16 vCPUs (Intel Xeon).", "rev-vdW-DF2 single point on a slab in our DFT code, with a search for lower electronic states, 3 runs (115 to 121 atoms): 36 to 521 s each on 16 vCPUs (AMD EPYC, Intel Xeon).", "r²SCAN+rVV10 single point on a slab in our DFT code, with a search for lower electronic states, 2 runs (115 to 121 atoms): 228 to 474 s each on 16 vCPUs (AMD EPYC, Intel Xeon).", "optB88-vdW single point on a slab in our DFT code, with a search for lower electronic states, 2 runs (115 to 121 atoms): 104 to 135 s each on 16 vCPUs (Intel Xeon).", "RPBE single point on a slab in our DFT code, with a search for lower electronic states, 2 runs (115 to 121 atoms): 80 to 85 s each on 16 vCPUs (AMD EPYC).", "searches for saddles and their ends with a learned potential, and not DFT (121 atoms): 17 s on one shared H100.", "rev-vdW-DF2 force constants of an adsorbate by finite differences in our DFT code (121 atoms): 881 s on 16 vCPUs (AMD EPYC)."]}